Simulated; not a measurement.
{"step": "HI* → H* + I*", "face": "Al₃Ta(110)", "about": "Part of a network of reactions for the thermal atomic layer deposition of Al3Ta on itself. The slab was cut from the crystal at rev-vdW-DF2's lattice (a = 3.846, c = 8.550 Å), and is 8.1 Å thick, with its lowest 57% of atoms held and Al outermost. In rev-vdW-DF2 it had the lowest surface energy of 23 endings of 9 low-index faces that aren't polar, each in its smallest cell, at chemical potentials midway between those of the film's equilibria with its two neighbouring solids. In rev-vdW-DF2's tests of this slab with Cl, CO and an adatom, a finer k-mesh than the energies' moved an energy of adsorption by up to 0.01 eV (0.7%), a wider cell (where the site was the same) by 0.01 eV (0.6%), and more held layers by 0.04 eV (2.3%), where the percentages are of those energies' mean size.", "method": "Plane-wave PAW DFT in our DFT code. rev-vdW-DF2 made the structures and vibrations, from starts that learned potentials proposed, and r²SCAN+rVV10, optB88-vdW and RPBE are single points on those structures. optB88-vdW is close kin to rev-vdW-DF2, so their agreement shows little, and RPBE has no dispersion, so it binds large fragments too weakly. A star marks what is adsorbed. Each fragment is alone in its cell on a clean face, where a film that grows is crowded and rough. Energies are electronic, with no zero-point energy unless they say so. The slab is Al66Ta18, with its lowest 48 atoms held, in a cell of 1.40 nm² by 25 Å, with a dipole correction. Its k-mesh is 2×2 shifted for structures and 3×3 for energies, which are extrapolated from a Gaussian smearing of 0.2 eV. Each energy had a search for lower electronic states. rev-vdW-DF2's also tested for a magnet, and the other methods have spin only where it found one. Wavenumbers are with the slab held still, so by the reduced mass the stretch of a bond to one of its atoms is too low, by up to about half where that atom is much the lighter. Reactants and products are each at their lowest found, and apart, from runs that aren't among those timed here. Free molecules and solids were relaxed in rev-vdW-DF2 too, in cells and meshes of their own, and each method has one cutoff for them and the slab. Atoms count as bonded within 1.22 times the sum of their covalent radii plus 0.1 Å, and hollows of different stacking aren't told apart.", "search": "The learned potential PET-MAD began 18 scans and 40 guesses with the bonds half made, and refined the lowest, which it also tried at 24 other places. Another learned potential climbed from 32 copies of the lowest tops. DFT tried 4 of the lowest paths, and a lower one may exist. Moves between sites and conformers are taken to be faster than the step. One calculator jumped between all these structures, which is the likely cause of any warning on its trajectory's energy.", "known_errors": ["Against 15 barriers of small molecules on Ru, Rh, Ir and NiAl, derived from measurements (three are those of functionals that match molecular beams, one of them RPBE), the mean absolute error was 0.41 eV (46% of the mean size) in rev-vdW-DF2, 0.50 (55%) in r²SCAN+rVV10, 0.35 (39%) in optB88-vdW and 0.16 (18%) in RPBE. On average rev-vdW-DF2 put the 7 from the gas 0.56 eV (77%) too low, the 5 splittings on the surface 0.29 eV (31%) too low and the 3 recombinations 0.28 eV (22%) too high. In rev-vdW-DF2, 29 differences between them of over 0.2 eV (0.87 on average) were 58% off, and 86% had the right sign. So rev-vdW-DF2 missed our pass mark (0.2 eV and 25%, with differences under 50% off and 85% right in sign). RPBE met it. Trends between faces are barely tested. No measured case had a halogen, a precursor or a large ligand, or was on Mo or a silicide.", "A random 162 steps were searched again on PET-MAD alone, about three times as hard and from another seed. In rev-vdW-DF2 its top was over 0.1 eV lower (about 14% of a typical barrier) in 24, and that much higher in 11. Only 10 of the lower ones were converged saddles that lead to the products, and those were at most 0.5 eV lower.", "As a test of the program alone, VASP made r²SCAN+rVV10 single points on the same structures for 1099 steps of smaller fragments without spin. Its barriers differed from our DFT code's by a mean 0.004 eV (0.6% of their mean size), and by at most 0.03."], "outcome": "On the lowest proposed path DFT found no saddle, and its start relaxed straight to the products. The top is no stationary point: DFT relaxed it with its reacting coordinates held where PET-MAD's path was highest, and with springs on any other bond within the adsorbate that was about to part.", "top_above_the_reactants_eV": {"rev-vdW-DF2": -0.02, "r²SCAN+rVV10": -0.02, "optB88-vdW": -0.01, "RPBE": 0.0, "range": "0.02 eV, of values near zero (0.01 eV without RPBE)"}, "top_above_the_free_molecule_eV": {"rev-vdW-DF2": -0.35, "r²SCAN+rVV10": -0.33, "optB88-vdW": -0.37, "RPBE": 0.01, "range": "0.38 eV, 143% of their mean size (0.04 eV without RPBE)", "signs": "too near zero to tell"}, "reaction_energy_eV": {"rev-vdW-DF2": -1.38, "r²SCAN+rVV10": -1.46, "optB88-vdW": -1.42, "RPBE": -1.33, "range": "0.13 eV, 9% of their mean size (0.08 eV without RPBE)", "signs": "agree"}, "rates": {"about": "By transition-state theory, at kT/h over the highest in free energy of the top and the two sides, with no tunnelling, diffusion or count of equivalent paths. Where two fragments meet, a constant is per site, and is to be multiplied by both coverages. The adsorbate's atoms vibrate harmonically on a rigid slab, with imaginary modes and those under 50 cm⁻¹ raised to that, which understates the entropy of what is loosely bound.", "°C": [200, 300, 400], "forward": {"rev-vdW-DF2_zero_point_change_to_the_top_eV": -0.03, "rev-vdW-DF2_prefactor_over_the_top_at_300_°C_per_s": "4.3e+12", "log10_rate_constant_per_s": {"rev-vdW-DF2": [13.0, 13.1, 13.1], "r²SCAN+rVV10": [13.0, 13.1, 13.1], "optB88-vdW": [13.0, 13.0, 13.0], "RPBE": [12.9, 12.9, 12.9], "range": [0.1, 0.2, 0.2], "range_without_RPBE": [0.0, 0.1, 0.1]}}, "backward": {"rev-vdW-DF2_zero_point_change_to_the_top_eV": -0.03, "rev-vdW-DF2_prefactor_over_the_top_at_300_°C_per_s": "2.5e+13", "log10_rate_constant_per_s": {"rev-vdW-DF2": [-1.0, 1.7, 3.5], "r²SCAN+rVV10": [-1.9, 1.0, 2.9], "optB88-vdW": [-1.4, 1.3, 3.1], "RPBE": [-0.5, 2.0, 3.7], "range": [1.4, 1.0, 0.8], "range_without_RPBE": [0.9, 0.7, 0.6]}}, "from_the_gas": {"about": "Of an ideal gas that is trapped at every collision, and then either leaves or takes this step, on 15 sites a nm².", "collisions_per_site_and_s_at_10_Pa": [7100.0, 6500.0, 6000.0], "log10_chance_per_collision": {"rev-vdW-DF2": [0.0, 0.0, -0.1], "r²SCAN+rVV10": [0.0, 0.0, -0.1], "optB88-vdW": [0.0, 0.0, 0.0], "RPBE": [-2.1, -2.0, -1.9], "range": [2.1, 2.0, 1.9], "range_without_RPBE": [0.0, 0.0, 0.1]}}}, "in_rev-vdW-DF2": {"apart": {"HI*": "no bond to the slab", "H*": "H to 2 Al", "I*": "I to 2 Al"}, "along_the_path": {"top": {"eV_against_the_top_on_the_structures_mesh": 0.0, "parting_I1–H2_Å": 1.67, "bonded": "no bond to the slab"}, "after": {"eV_against_the_top_on_the_structures_mesh": -1.35, "parting_I1–H2_Å": 3.75, "bonded": "I to 2 Al; H to 2 Al"}}, "at_the_top": {"bonds_to_the_slab_Å": "none, and the nearest contact is 2.57 Å", "own_bonds_Å": {"I1–H2": 1.67}, "bader_charge_e": -0.15, "bader_charges_e": {"I1": -0.06, "H2": -0.08}, "work_function_eV": {"clean": 4.01, "with_it": 4.13}, "largest_move_of_a_slab_atom_Å": 0.02, "wavenumbers_cm-1": "56i 11 14 49 322 1664", "structure_Å": "I1 0.00 0.00 3.09; H2 -0.08 1.07 1.80"}}, "notes": ["No barrier was sought between the gas and its adsorbed state."], "run_times": ["a search for a fragment's poses with the learned potential PET-MAD (86 atoms): 101 s on 16 vCPUs (AMD EPYC).", "a search for a step's saddles with the learned potential PET-MAD (86 atoms): 1,577 s on 16 vCPUs (Intel Xeon).", "rev-vdW-DF2 search for a saddle and its ends in our DFT code, with the learned potential PET-MAD choosing the steps, 2 runs (86 atoms): 1,518 to 1,985 s each on 16 vCPUs (AMD EPYC, Intel Xeon).", "rev-vdW-DF2 relaxation of a slab in our DFT code (84 atoms): 35 s on 16 vCPUs (AMD EPYC).", "rev-vdW-DF2 single point on a slab in our DFT code, with a search for lower electronic states, 3 runs (84 to 86 atoms): 18 to 332 s each on 16 vCPUs (AMD EPYC, Intel Xeon).", "r²SCAN+rVV10 single point on a slab in our DFT code, with a search for lower electronic states, 2 runs (84 to 86 atoms): 126 to 195 s each on 16 vCPUs (AMD EPYC, Intel Xeon).", "optB88-vdW single point on a slab in our DFT code, with a search for lower electronic states, 2 runs (84 to 86 atoms): 29 to 122 s each on 16 vCPUs (AMD EPYC, Intel Xeon).", "RPBE single point on a slab in our DFT code, with a search for lower electronic states, 2 runs (84 to 86 atoms): 28 to 64 s each on 16 vCPUs (AMD EPYC, Intel Xeon).", "searches for saddles and their ends with a learned potential, and not DFT (86 atoms): 21 s on one shared H100.", "rev-vdW-DF2 force constants of an adsorbate by finite differences in our DFT code (86 atoms): 228 s on 16 vCPUs (Intel Xeon)."]}